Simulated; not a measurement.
{"formula": "PdPt6Sn", "space_group": "P4/mmm", "property": "Mössbauer parameters", "of": {"nucleus": "119Sn"}, "method": {"name": "r²SCAN", "program": "dft", "known_error": "In our tests its isomer shifts missed 27 measured ones by 0.12 mm/s on average, and its splittings were typically a quarter off, and too large for tin(II)."}, "notes": ["The parameters are for atoms at rest. Velocities are for the γ ray of 23.87 keV. The splitting has the sign of eQVzz, for the excited level's tabulated quadrupole moment Q of −132 mb (Stone, IAEA, INDC(NDS)-0833, 2021).", "The isomer shift is against CaSnO₃ or SnO₂, from the density at the nucleus by a straight line that is fitted to the measured shifts of 27 sites. How well it ranks similar crystals hasn't been tested.", "Spin–orbit coupling is left out, which can move the gradients at and beside Pt and Sn. In our tests it moved some heavy elements' by next to nothing, and Bi's in Bi₂Se₃ by over half."], "structure": {"cell": {"a": 3.998, "c": 7.865}, "sites": [["Pd", "1a", 0, 0, 0], ["Pt", "1c", 0.5, 0.5, 0], ["Pt", "1d", 0.5, 0.5, 0.5], ["Pt", "4i", 0, 0.5, 0.2482], ["Sn", "1b", 0, 0, 0.5]], "relaxed_in": "r²SCAN", "starting_structure": "a calculated one from the Alexandria database"}, "values": {"sites": {"Sn": {"isomer_shift_mm_per_s": 1.1, "quadrupole_splitting_mm_per_s": 0.22, "Vzz_1e21_V_per_m2": -2.63, "asymmetry": 0, "Vzz_axis": "along c"}}}, "ground_state": {"method": "r²SCAN", "program": "dft", "energy_above_hull_meV_per_atom": 35, "magnetic_order": "none"}, "notes_on_the_results": {"notes": ["By Löwdin's projections, Sn's valence shell holds 1.33 s and 2.66 p electrons, of which the p orbital along the axis of Vzz holds 0.91 electrons, and the two across it 0.87 each on average. These counts move charge from anions to cations, so they compare only between sites with like neighbours, and to about 0.03 electron. In our tests an imbalance of under 0.2 electron followed the gradient poorly. In a few test crystals an s electron was worth about +3.6 mm/s of shift, and a p electron −0.4."]}, "run_times": {"this_property": ["r²SCAN single point with electric field gradients (8 atoms, 3,150 k-points): 19 s on 16 vCPUs (AMD EPYC).", "r²SCAN single point with electric field gradients (8 atoms, 1,440 k-points): 34 s on 4 vCPUs (AMD EPYC).", "r²SCAN single point (8 atoms, 810 k-points): 32 s on 4 vCPUs (AMD EPYC).", "Together these used 9.5 vCPU-minutes."]}}